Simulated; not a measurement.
{"formula": "SrPb2IrO6", "space_group": "P2_1/c", "property": "magnetic ground state among collinear orders", "method": {"name": "r²SCAN", "program": "dft", "known_error": "On oxides and halides that come out as metals without a U in our tests, it told rightly whether a magnet has a net moment or is an antiferromagnet in 25 of 44, and gave moments to 32 of 38 that have no magnetic order. Its competing phases and elements may have used any of our builds. Put on one zero, their energies agreed within 0.13 meV per atom in nine of ten, but about one magnetic run in fifty ended in another state."}, "notes": ["The moments are spins alone, and a site's is that within a sphere whose radius is about 0.4 of its atom's shortest bond. That holds only a third to three quarters of a 4d or 5d ion's spin.", "A label such as O1 counts that element's sites, in the structure's order.", "The values with spin–orbit coupling rest on a further run, with no atom moved and the spins started along c. All the others leave it out.", "Without a U, r²SCAN can turn an insulating oxide or halide with moments into a metal.", "The magnetic orders were compared without spin–orbit coupling, which is strong on Ir, and can change which is lowest.", "r²SCAN can give a metal moments that are too large, or that the real one lacks, and can choose the wrong order."], "caution": "Some of these results are doubtful; see the notes after them.", "structure": {"cell": {"a": 5.606, "b": 6.361, "c": 10.078, "beta": 123.45}, "sites": [["Sr", "2a", 0, 0, 0], ["Pb", "4e", 0.2179, 0.0487, 0.7242], ["Ir", "2d", 0.5, 0, 0.5], ["O", "4e", 0.1836, 0.1591, 0.4811], ["O", "4e", 0.2506, 0.7408, 0.9256], ["O", "4e", 0.3772, 0.0709, 0.2839]], "relaxed_in": "r²SCAN", "starting_structure": "a calculated one from the Alexandria database"}, "values": {"magnetic_order": "antiferromagnetic", "kind_of_order_is_decided_in_this_method": true, "net_moment_μB_per_formula_unit": 0.0, "site_moments_μB": {"Ir": [0.96, -0.96], "O1": [0.09, -0.09], "O2": [0.19, -0.19], "O3": [0.14, -0.14]}, "with_spin_orbit": {"sizes_of_spin_moments_μB": {"Ir": 0.84, "O": 0.12}}, "without_it_on_the_same_k_points": {"sizes_of_spin_moments_μB": {"Ir": 0.96, "O": 0.14}}, "list_of_orders": [{"order": "the ground state's order (spins opposed in none of the Ir–Ir pairs at 5.61 Å and all at 5.96 Å)", "energy_meV_per_magnetic_atom": -127}, {"order": "spins opposed in all of the Ir–Ir pairs at 5.61 Å and half at 5.96 Å", "energy_meV_per_magnetic_atom": -118}, {"order": "spins opposed in all of the Ir–Ir pairs at 5.61 Å and none at 5.96 Å", "energy_meV_per_magnetic_atom": -107}, {"order": "spins opposed in all of the Ir–Ir pairs at 5.61 Å and all at 5.96 Å", "energy_meV_per_magnetic_atom": -101}, {"order": "parallel spins", "energy_meV_per_magnetic_atom": 0}]}, "ground_state": {"method": "r²SCAN", "program": "dft", "energy_above_hull_meV_per_atom": 51}, "notes_on_the_results": {"notes": ["By their coarse meshes of k-points, the list's energies can be several meV off.", "Spins are parallel out to 5.61 Å, and opposed in all of the Ir–Ir pairs at 5.96 Å and in all at 5.98 Å. The spins form alternating (001) layers, 4.2 Å apart.", "This is the lowest state found from 16 collinear starts. The list's distances and energies, per Ir, are from rougher runs with fewer k-points, on one structure close to the final one. With the two compared states relaxed and with the full k-points, this state lies 120 meV per Ir below parallel spins. The list leaves out further states, from −77 up.", "Parallel spins gain 8.7 meV per Ir when they are relaxed from the opposed order's symmetrised structure and larger moments. That shifts atoms by up to 0.13 Å, and the gain includes any tilts or other moves that come with it. The comparison of the orders is with that state.", "Spin–orbit coupling takes the ground state's density of states at the Fermi level from 0.04 to 0.15 per eV per atom."]}}